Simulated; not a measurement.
{"material": "Ge/GaAs₀.₉₃₇₅P₀.₀₆₂₅ on GaAs(110)", "family": "junctions between semiconductors of different families", "design": {"substrate": "GaAs", "face": "110", "first": "Ge", "second": "GaAs0.9375P0.0625"}, "junction": "Ge/GaAs₀.₉₃₇₅P₀.₀₆₂₅ on GaAs(110)", "substrate": "GaAs", "face": "110", "method": "VASP. Each layer is strained to the substrate's lattice and relaxed in r²SCAN+rVV10. Its band edges are HSE06's, plus the shift that spin–orbit coupling gives the valence edge in r²SCAN. A superlattice of the two, relaxed in r²SCAN, lines them up. An alloy's conduction edge is the centre of its lowest unfolded valley. Its valence edge comes from the centre of its cell's three top levels, split again by the standard three-band formula, with its parents' calculated splitting under this strain and the cell's own strength of spin–orbit coupling.", "check_against_measurements": {"summary": "Against 14 measured junctions between families, the barrier for holes missed by 0.38 eV on average and by up to 0.75. Ten have germanium or its tin alloy as one side, six of them from one laboratory, and all ten steps came out too large in size. Only two join a III–V to a II–VI, and both came out about 0.2 eV too small. The other two, with silicon and copper chloride, came out 0.6 eV too small, and silicon-rich layers were left out of these rules after that was seen. Ten were measured on (001), where the offset depends on the interface's make-up, and all were calculated on (110). Barriers for electrons missed by 0.34 on average, their changes were no better than predicting none, and the gaps weren't scored.", "properties": {"barrier for holes": {"bar": "missed, with values 0.38 eV off on average against a bar of 0.34, though its error in a change is 0.17 where predicting no change has 0.49", "least_change_taken_as_resolved": "0.65 eV"}}, "failed": {"barrier for electrons": "an error in a change of 0.34 eV, against a bar of 0.17 and 0.33 for predicting no change"}}, "limits": "The atoms are at rest and the interfaces abrupt. Each layer is taken as coherent and uniform, whether or not it could be grown so. This method's gaps are mostly too small, by up to about 0.3 eV in cubic III–V compounds, 0.5 in cubic II–VI ones and 0.9 in ZnO, so it can close a narrow gap that is really open. Real interfaces between families mix and dope each other, which is left out. Against the centre of the top levels in cells of 256 atoms, in r²SCAN without spin–orbit coupling, an alloy's valence edge was mostly within 0.04 eV, but up to 0.12 too low in alloys of very unlike anions, whose highest, partly localised level lay up to 0.18 above it. The small cell also mixes the valleys, so the conduction edge can lie 0.3 eV above the cell's lowest level, and is then uncertain by about 0.1.", "definition": "A barrier is the step in energy that a carrier meets in passing from the first layer into the second, as the mean of the superlattice's two interfaces. For electrons it is the second layer's conduction edge less the first's, and for holes the first layer's valence edge less the second's.", "barriers_eV": {"HSE06": {"electrons": 0.035, "holes": 0.602}, "HSE06 with spin–orbit coupling": {"electrons": 0.035, "holes": 0.603}}, "alignment_as_calculated": "of type I, with both carriers in the first layer, though its smaller barrier is near enough to zero for the method's error to change the type", "first_layer": {"material": "Ge", "cell": "four atoms", "unstrained_a_by_Vegards_law_A": 5.65, "mean_strain_in_plane_percent": 0.02, "strain_along_growth_axis_percent": 0.04, "mean_tensile_stress_in_plane_GPa": -0.0, "mean_bond_lengths_A": {"Ge–Ge": 2.447}, "band_gap_eV": {"HSE06": 0.806, "HSE06 with spin–orbit coupling": 0.711}, "HSE06_valleys_above_conduction_edge_eV": {"L": [0.0, 0.0, -0.0, -0.0], "Γ": [0.08], "Δ": [0.24, 0.24, 0.24], "X": [0.44, 0.44, 0.44]}, "r2SCAN_splitting_of_top_two_valence_bands_eV": 0.002, "structure_before_relaxing": {"cell_A": [[3.996, 0.0, 0.0], [0.0, 5.651, 0.0], [0.0, 0.0, 3.995]], "symbols": ["Ge", "Ge", "Ge", "Ge"], "positions_A": [[0.0, 0.0, 0.999], [0.0, 1.413, 2.996], [1.998, 2.826, 2.996], [1.998, 4.238, 0.999]]}, "structure_after_relaxing": {"cell_A": [[3.996, 0.0, 0.0], [0.0, 5.651, 0.0], [0.0, 0.0, 3.997]], "symbols": ["Ge", "Ge", "Ge", "Ge"], "positions_A": [[0.0, 0.0, 0.999], [-0.0, 1.413, 2.998], [1.998, 2.826, 2.998], [1.998, 4.238, 0.999]]}}, "second_layer": {"material": "GaAs0.9375P0.0625", "cell": "one special quasirandom structure of 32 atoms", "unstrained_a_by_Vegards_law_A": 5.638, "mean_strain_in_plane_percent": 0.23, "strain_along_growth_axis_percent": -0.16, "mean_tensile_stress_in_plane_GPa": 0.4, "mean_bond_lengths_A": {"Ga–As": 2.448, "Ga–P": 2.385}, "band_gap_eV": {"HSE06": 1.444, "HSE06 with spin–orbit coupling": 1.349}, "HSE06_valleys_above_conduction_edge_eV": {"Γ": [0.0], "L": [0.31, 0.31, 0.35, 0.35], "Δ": [0.57, 0.57, 0.58], "X": [0.6, 0.6, 0.61]}, "splitting_of_top_two_valence_bands_from_its_parents_under_this_strain_eV": 0.017, "small_cells_own_highest_level_above_the_valence_edge_eV": 0.002, "structure_before_relaxing": {"cell_A": [[7.992, 0.0, 0.0], [0.0, 11.302, 0.0], [0.0, 0.0, 7.962]], "symbols": ["Ga", "As", "Ga", "As", "Ga", "As", "Ga", "As", "Ga", "As", "Ga", "As", "Ga", "As", "Ga", "As", "Ga", "As", "Ga", "As", "Ga", "As", "Ga", "As", "Ga", "As", "Ga", "As", "Ga", "As", "Ga", "P"], "positions_A": [[0.0, 0.0, 0.995], [0.0, 1.413, 2.986], [1.998, 2.826, 2.986], [1.998, 4.238, 0.995], [0.0, 0.0, 4.976], [0.0, 1.413, 6.967], [1.998, 2.826, 6.967], [1.998, 4.238, 4.976], [0.0, 5.651, 0.995], [0.0, 7.064, 2.986], [1.998, 8.476, 2.986], [1.998, 9.889, 0.995], [0.0, 5.651, 4.976], [0.0, 7.064, 6.967], [1.998, 8.476, 6.967], [1.998, 9.889, 4.976], [3.996, 0.0, 0.995], [3.996, 1.413, 2.986], [5.994, 2.826, 2.986], [5.994, 4.238, 0.995], [3.996, 0.0, 4.976], [3.996, 1.413, 6.967], [5.994, 2.826, 6.967], [5.994, 4.238, 4.976], [3.996, 5.651, 0.995], [3.996, 7.064, 2.986], [5.994, 8.476, 2.986], [5.994, 9.889, 0.995], [3.996, 5.651, 4.976], [3.996, 7.064, 6.967], [5.994, 8.476, 6.967], [5.994, 9.889, 4.976]]}, "structure_after_relaxing": {"cell_A": [[7.992, 0.0, 0.0], [0.0, 11.302, 0.0], [0.0, 0.0, 7.961]], "symbols": ["Ga", "As", "Ga", "As", "Ga", "As", "Ga", "As", "Ga", "As", "Ga", "As", "Ga", "As", "Ga", "As", "Ga", "As", "Ga", "As", "Ga", "As", "Ga", "As", "Ga", "As", "Ga", "As", "Ga", "As", "Ga", "P"], "positions_A": [[-0.002, -0.002, 0.995], [-0.008, 1.402, 2.994], [1.998, 2.812, 2.993], [1.998, 4.239, 0.995], [-0.047, -0.039, 4.975], [-0.008, 1.402, 6.957], [1.998, 2.812, 6.957], [1.998, 4.24, 4.975], [-0.006, 5.662, 0.995], [-0.008, 7.078, 2.993], [1.998, 8.476, 2.989], [1.998, 9.89, 0.995], [-0.0, 5.651, 4.975], [-0.008, 7.078, 6.958], [1.998, 8.476, 6.962], [1.998, 9.894, 4.975], [3.998, -0.002, 0.995], [4.004, 1.402, 2.994], [5.994, 2.823, 2.985], [5.994, 4.241, 0.995], [4.042, -0.039, 4.975], [4.004, 1.402, 6.957], [5.994, 2.823, 6.966], [5.994, 4.24, 4.975], [4.002, 5.662, 0.995], [4.004, 7.078, 2.993], [5.994, 8.512, 3.029], [5.994, 9.889, 0.995], [3.996, 5.651, 4.975], [4.004, 7.078, 6.958], [5.994, 8.512, 6.922], [5.994, 9.889, 4.975]]}}, "superlattice_before_relaxing": {"cell_A": [[7.992, 0.0, 0.0], [0.0, 11.302, 0.0], [0.0, 0.0, 31.909]], "symbols": ["Ge", "Ge", "Ge", "Ge", "Ge", "Ge", "Ge", "Ge", "Ge", "Ge", "Ge", "Ge", "Ge", "Ge", "Ge", "Ge", "Ge", "Ge", "Ge", "Ge", "Ge", "Ge", "Ge", "Ge", "Ge", "Ge", "Ge", "Ge", "Ge", "Ge", "Ge", "Ge", "Ge", "Ge", "Ge", "Ge", "Ge", "Ge", "Ge", "Ge", "Ge", "Ge", "Ge", "Ge", "Ge", "Ge", "Ge", "Ge", "Ge", "Ge", "Ge", "Ge", "Ge", "Ge", "Ge", "Ge", "Ge", "Ge", "Ge", "Ge", "Ge", "Ge", "Ge", "Ge", "Ga", "As", "Ga", "As", "Ga", "As", "Ga", "As", "Ga", "As", "Ga", "As", "Ga", "As", "Ga", "As", "Ga", "As", "Ga", "As", "Ga", "As", "Ga", "As", "Ga", "As", "Ga", "As", "Ga", "As", "Ga", "P", "Ga", "As", "Ga", "As", "Ga", "As", "Ga", "As", "Ga", "As", "Ga", "As", "Ga", "As", "Ga", "As", "Ga", "As", "Ga", "As", "Ga", "As", "Ga", "As", "Ga", "As", "Ga", "As", "Ga", "As", "Ga", "P"], "positions_A": [[0.0, 0.0, 0.999], [0.0, 1.413, 2.998], [1.998, 2.826, 2.998], [1.998, 4.238, 0.999], [0.0, 0.0, 4.996], [0.0, 1.413, 6.994], [1.998, 2.826, 6.994], [1.998, 4.238, 4.996], [0.0, 0.0, 8.993], [0.0, 1.413, 10.991], [1.998, 2.826, 10.991], [1.998, 4.238, 8.993], [0.0, 0.0, 12.99], [0.0, 1.413, 14.988], [1.998, 2.826, 14.988], [1.998, 4.238, 12.99], [0.0, 5.651, 0.999], [0.0, 7.064, 2.998], [1.998, 8.477, 2.998], [1.998, 9.889, 0.999], [0.0, 5.651, 4.996], [0.0, 7.064, 6.994], [1.998, 8.477, 6.994], [1.998, 9.889, 4.996], [0.0, 5.651, 8.993], [0.0, 7.064, 10.991], [1.998, 8.477, 10.991], [1.998, 9.889, 8.993], [0.0, 5.651, 12.99], [0.0, 7.064, 14.988], [1.998, 8.477, 14.988], [1.998, 9.889, 12.99], [3.996, 0.0, 0.999], [3.996, 1.413, 2.998], [5.994, 2.826, 2.998], [5.994, 4.238, 0.999], [3.996, 0.0, 4.996], [3.996, 1.413, 6.994], [5.994, 2.826, 6.994], [5.994, 4.238, 4.996], [3.996, 0.0, 8.993], [3.996, 1.413, 10.991], [5.994, 2.826, 10.991], [5.994, 4.238, 8.993], [3.996, 0.0, 12.99], [3.996, 1.413, 14.988], [5.994, 2.826, 14.988], [5.994, 4.238, 12.99], [3.996, 5.651, 0.999], [3.996, 7.064, 2.998], [5.994, 8.477, 2.998], [5.994, 9.889, 0.999], [3.996, 5.651, 4.996], [3.996, 7.064, 6.994], [5.994, 8.477, 6.994], [5.994, 9.889, 4.996], [3.996, 5.651, 8.993], [3.996, 7.064, 10.991], [5.994, 8.477, 10.991], [5.994, 9.889, 8.993], [3.996, 5.651, 12.99], [3.996, 7.064, 14.988], [5.994, 8.477, 14.988], [5.994, 9.889, 12.99], [7.99, 11.3, 16.983], [7.984, 1.402, 18.981], [1.998, 2.812, 18.981], [1.998, 4.239, 16.982], [7.945, 11.263, 20.963], [7.984, 1.402, 22.945], [1.998, 2.812, 22.945], [1.998, 4.24, 20.963], [7.985, 5.662, 16.982], [7.984, 7.078, 18.98], [1.998, 8.476, 18.976], [1.998, 9.89, 16.982], [7.992, 5.651, 20.963], [7.984, 7.078, 22.946], [1.998, 8.476, 22.95], [1.998, 9.894, 20.963], [3.998, 11.3, 16.982], [4.004, 1.402, 18.981], [5.994, 2.823, 18.972], [5.994, 4.241, 16.982], [4.042, 11.263, 20.963], [4.004, 1.402, 22.945], [5.994, 2.823, 22.953], [5.994, 4.24, 20.963], [4.002, 5.662, 16.982], [4.004, 7.078, 18.98], [5.994, 8.512, 19.016], [5.994, 9.889, 16.982], [3.996, 5.651, 20.963], [4.004, 7.078, 22.946], [5.994, 8.512, 22.909], [5.994, 9.889, 20.963], [7.99, 11.3, 24.943], [7.984, 1.402, 26.942], [1.998, 2.812, 26.941], [1.998, 4.239, 24.943], [7.945, 11.263, 28.923], [7.984, 1.402, 30.905], [1.998, 2.812, 30.906], [1.998, 4.24, 28.923], [7.985, 5.662, 24.943], [7.984, 7.078, 26.941], [1.998, 8.476, 26.937], [1.998, 9.89, 24.943], [7.992, 5.651, 28.923], [7.984, 7.078, 30.906], [1.998, 8.476, 30.91], [1.998, 9.894, 28.923], [3.998, 11.3, 24.943], [4.004, 1.402, 26.942], [5.994, 2.823, 26.933], [5.994, 4.241, 24.943], [4.042, 11.263, 28.923], [4.004, 1.402, 30.905], [5.994, 2.823, 30.914], [5.994, 4.24, 28.923], [4.002, 5.662, 24.943], [4.004, 7.078, 26.941], [5.994, 8.512, 26.977], [5.994, 9.889, 24.943], [3.996, 5.651, 28.923], [4.004, 7.078, 30.906], [5.994, 8.512, 30.87], [5.994, 9.889, 28.923]]}, "superlattice_after_relaxing": {"cell_A": [[7.992, 0.0, 0.0], [0.0, 11.302, 0.0], [0.0, 0.0, 31.909]], "symbols": ["Ge", "Ge", "Ge", "Ge", "Ge", "Ge", "Ge", "Ge", "Ge", "Ge", "Ge", "Ge", "Ge", "Ge", "Ge", "Ge", "Ge", "Ge", "Ge", "Ge", "Ge", "Ge", "Ge", "Ge", "Ge", "Ge", "Ge", "Ge", "Ge", "Ge", "Ge", "Ge", "Ge", "Ge", "Ge", "Ge", "Ge", "Ge", "Ge", "Ge", "Ge", "Ge", "Ge", "Ge", "Ge", "Ge", "Ge", "Ge", "Ge", "Ge", "Ge", "Ge", "Ge", "Ge", "Ge", "Ge", "Ge", "Ge", "Ge", "Ge", "Ge", "Ge", "Ge", "Ge", "Ga", "As", "Ga", "As", "Ga", "As", "Ga", "As", "Ga", "As", "Ga", "As", "Ga", "As", "Ga", "As", "Ga", "As", "Ga", "As", "Ga", "As", "Ga", "As", "Ga", "As", "Ga", "As", "Ga", "As", "Ga", "P", "Ga", "As", "Ga", "As", "Ga", "As", "Ga", "As", "Ga", "As", "Ga", "As", "Ga", "As", "Ga", "As", "Ga", "As", "Ga", "As", "Ga", "As", "Ga", "As", "Ga", "As", "Ga", "As", "Ga", "As", "Ga", "P"], "positions_A": [[-0.001, 0.024, 1.037], [0.001, 1.504, 2.989], [1.998, 2.92, 2.998], [1.998, 4.267, 0.958], [0.0, 0.076, 4.982], [-0.0, 1.486, 6.983], [1.998, 2.899, 6.997], [1.998, 4.315, 5.001], [0.0, 0.074, 8.982], [-0.0, 1.487, 10.979], [1.998, 2.901, 10.998], [1.998, 4.312, 8.996], [0.0, 0.088, 12.981], [0.001, 1.443, 15.013], [1.998, 2.856, 14.958], [1.998, 4.326, 12.995], [-0.003, 5.681, 1.024], [0.001, 7.148, 2.987], [1.998, 8.563, 3.003], [1.998, 9.917, 0.975], [-0.0, 5.727, 4.984], [-0.0, 7.139, 6.983], [1.998, 8.552, 6.998], [1.998, 9.964, 5.002], [-0.0, 5.726, 8.982], [-0.0, 7.14, 10.979], [1.998, 8.553, 10.997], [1.998, 9.963, 8.996], [-0.0, 5.739, 12.98], [0.002, 7.089, 15.014], [1.998, 8.5, 14.952], [1.998, 9.976, 12.994], [3.996, 0.024, 1.037], [3.995, 1.504, 2.989], [5.994, 2.915, 3.004], [5.994, 4.268, 0.973], [3.995, 0.076, 4.982], [3.996, 1.486, 6.983], [5.994, 2.9, 6.998], [5.994, 4.314, 5.003], [3.996, 0.074, 8.982], [3.996, 1.487, 10.979], [5.994, 2.901, 10.997], [5.994, 4.312, 8.996], [3.995, 0.088, 12.981], [3.994, 1.443, 15.013], [5.994, 2.851, 14.951], [5.994, 4.326, 12.993], [3.999, 5.681, 1.024], [3.994, 7.148, 2.987], [5.994, 8.559, 2.988], [5.994, 9.919, 0.956], [3.996, 5.727, 4.984], [3.996, 7.139, 6.983], [5.994, 8.553, 6.993], [5.994, 9.964, 4.991], [3.996, 5.726, 8.982], [3.996, 7.14, 10.979], [5.994, 8.554, 11.001], [5.994, 9.963, 8.996], [3.996, 5.739, 12.98], [3.994, 7.089, 15.014], [5.994, 8.497, 14.966], [5.994, 9.976, 13.004], [7.991, 11.279, 16.953], [7.983, 1.316, 18.997], [1.998, 2.72, 18.987], [1.998, 4.196, 17.018], [7.944, 11.189, 20.978], [7.984, 1.329, 22.956], [1.998, 2.738, 22.946], [1.998, 4.164, 20.961], [7.989, 5.633, 16.964], [7.982, 6.998, 18.999], [1.998, 8.389, 18.979], [1.998, 9.847, 17.001], [7.992, 5.576, 20.976], [7.985, 7.003, 22.957], [1.998, 8.403, 22.949], [1.998, 9.82, 20.96], [3.997, 11.279, 16.953], [4.004, 1.316, 18.997], [5.994, 2.735, 18.973], [5.994, 4.197, 17.002], [4.043, 11.189, 20.978], [4.004, 1.329, 22.956], [5.994, 2.751, 22.952], [5.994, 4.165, 20.959], [3.999, 5.633, 16.964], [4.006, 6.998, 18.999], [5.994, 8.432, 19.033], [5.994, 9.85, 17.018], [3.996, 5.576, 20.976], [4.003, 7.003, 22.957], [5.994, 8.435, 22.91], [5.994, 9.816, 20.971], [7.989, 11.227, 24.952], [7.984, 1.329, 26.95], [1.998, 2.737, 26.933], [1.998, 4.165, 24.939], [7.945, 11.177, 28.924], [7.983, 1.356, 30.888], [1.998, 2.783, 30.933], [1.998, 4.157, 28.912], [7.986, 5.588, 24.952], [7.984, 7.003, 26.95], [1.998, 8.401, 26.93], [1.998, 9.818, 24.94], [7.991, 5.565, 28.927], [7.983, 7.038, 30.887], [1.998, 8.453, 30.942], [1.998, 9.812, 28.913], [3.998, 11.227, 24.952], [4.003, 1.329, 26.95], [5.994, 2.749, 26.925], [5.994, 4.169, 24.939], [4.043, 11.177, 28.924], [4.004, 1.356, 30.888], [5.994, 2.798, 30.946], [5.994, 4.157, 28.914], [4.001, 5.588, 24.952], [4.003, 7.003, 26.95], [5.994, 8.436, 26.963], [5.994, 9.816, 24.937], [3.996, 5.565, 28.927], [4.005, 7.038, 30.887], [5.994, 8.498, 30.883], [5.994, 9.809, 28.898]]}, "run_times": ["r²SCAN+rVV10 relaxation of a strained layer in VASP, 2 runs (4 to 32 atoms): 121 to 1,334 s each on 16 vCPUs (AMD EPYC, Intel Xeon).", "r²SCAN and HSE06 levels of a strained layer in VASP, 2 runs (4 to 32 atoms): 413 to 1,647 s each on 16 vCPUs (AMD EPYC).", "r²SCAN levels of a strained layer, without and with spin–orbit coupling, in VASP, 2 runs (4 to 32 atoms): 45 to 728 s each on 16 vCPUs (AMD EPYC).", "r²SCAN relaxation of the superlattice in VASP (128 atoms): 1,856 s on 60 vCPUs (AMD EPYC)."]}